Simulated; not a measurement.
{"formula": "SrCu2GeSi", "space_group": "I4mm", "property": "surface energy and work function", "of": {"face": "(0 0 1)", "terminations": ["half a plane of Sr, with Si at 1.30 Å beneath it as cut", "half a plane of Sr, with Ge at 1.23 Å beneath it as cut"]}, "method": {"name": "r²SCAN on a slab", "program": "dft", "known_error": "In our r²SCAN tests, work functions were 0.2 eV too low on average and up to 0.7 (37 faces of 16 crystals), and five elements' mean surface energies within 21% of measurement; compounds' are untested."}, "notes": ["The surface stress is rough: in our test on one face of a metal, it went from 0.8 to 1.9 N/m with the mesh and the thickness.", "The cut leaves half of one plane on each side, and a face that ends in a whole plane can have very different values.", "The cut breaks 22.6 Sr–Cu (3.25 to 3.30 Å), 11.3 Sr–Ge (3.22 Å), 11.3 Sr–Si (3.25 Å) and 5.6 Ge–Si (2.53 Å) bonds per nm², for the two new faces together.", "The slab's two sides differ, so its energy and stress are their means, and any pair of numbers is in the order of the terminations.", "The slab is bare and stoichiometric. A learned potential (PET-OMat) chose its cut and starting positions, from which r²SCAN relaxed it, with its middle held. A reconstruction may have been missed, and no other thickness was tried."], "structure": {"cell": {"a": 4.21, "c": 10.047}, "sites": [["Sr", "2a", 0, 0, 0], ["Cu", "4b", 0, 0.5, 0.2464], ["Ge", "2a", 0, 0, 0.3778], ["Si", "2a", 0, 0, 0.6295]], "relaxed_in": "r²SCAN", "starting_structure": "a calculated one from the Open Quantum Materials Database", "slab": {"atoms": 30, "thickness_A": 15.1, "surface_cell": {"a": 4.21, "b": 8.42, "gamma": 90.0}}}, "values": {"mean_surface_energy_J_per_m2": 1.29, "work_function_eV": [2.21, 2.32], "mean_tensile_surface_stress_averaged_over_directions_N_per_m": 0.6, "outer_atoms_move_out_from_slab_middle_A": [{"Sr": -0.18}, {"Sr": -0.17}]}, "ground_state": {"method": "r²SCAN", "program": "dft", "energy_above_hull_meV_per_atom": 29, "magnetic_order": "none"}, "notes_on_the_results": {"notes": ["Another cut of this face gives 1.22 J/m², as the mean of its two sides."]}, "run_times": {"this_property": ["The learned potential PET-OMat, first guess at the structure, which DFT may not use (5 atoms): 11 s on 4 vCPUs (Intel Xeon).", "The learned potential PET-OMat, screening and relaxations of candidate slabs, 3 runs (at most 112 atoms): from 32 s (1 face) to 4.3 min (13 faces) on 16 vCPUs, summing to 5.5 min.", "r²SCAN relaxation in a fixed cell, 5 runs (cell with vacuum): from 75 s (30 atoms, 45 k-points, 4 steps) to 3.9 min (40 atoms, 35 k-points, 5 steps) on 16 vCPUs (Intel Xeon), summing to 12 min.", "r²SCAN single point, 7 runs: from 33 s (20 atoms, 169 k-points, cell with vacuum) to 3.2 min (30 atoms, 91 k-points, cell with vacuum) on 16 vCPUs, summing to 11 min.", "r²SCAN single point, 2 runs (5 atoms): 1.7 min (2,873 k-points) and 2.5 min (2,275 k-points) on 4 vCPUs (Intel Xeon).", "Together these used 7.7 vCPU-hours.", "These runs were for 5 cuts of its faces together."]}}